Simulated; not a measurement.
{"material": "amorphous SiO₂/largely crystalline HfO₂ with an oxide layer of 50% Mg and 50% Po, at 10.9×10¹⁴ cations/cm²", "family": "thinner and thicker dipole layers between amorphous silica and largely crystalline hafnia", "design": {"dopant": "Mg", "codopant": "Po", "share": 50, "cations": 12}, "added_cations_1e14_per_cm2": {"Mg": 5.44, "Po": 5.44}, "method": "Learned potentials made this structure. NEP89 quenched the two films, and PET-MAD relaxed them, and then, with every mass set to 25 u, melted the middle of the stack at 5000 K, held it at 3200 K for 4.5 ps, cooled it to 1400 K in 9 ps and then to 100 K, and relaxed it. r²SCAN at 500 eV (PAW, Γ point, dipole correction) then relaxed it for up to 12 steps, towards 0.12 eV/Å. Atoms tagged 0 stayed where the potentials put them, and those tagged 2 moved as one body. The undoped stacks' and crystalline oxides' values were calculated beforehand in the DFT code, with the same PAW files. A threshold shift is the vacuum step of a blank, which is the same stack with a layer of HfO₂, less this stack's. The blank's layer has as many cations as this one. What HSE06 adds to the blank is taken from a blank with eight. No cell was tested for whether bonds still join the silica to the hafnia.", "check_against_measurements": "At this dose the method failed its check. With La, Al and Y, mean shifts from the blank were 0.37 V off, where predicting no shift gives 0.29, though the three came out in the measured order. From the stack with no layer, which wasn't the check's zero, they were 0.20 V off. The measured values were interpolated or scaled from other doses, and the other elements and quantities are unchecked at this one. Measured with Mg alone, in other stacks: −0.2 V (Ritzenthaler et al., ICICDT 2015) and −0.5 V (Sato et al., VLSI Symposium 2008), both at unknown doses. No measured shift was compared for Po.", "limits": "There is no silicon channel, gate metal or fixed charge, and the layer was put at the interface by hand. The potentials have no explicit long-range electrostatics. PET-MAD's energies favour large dipoles more than r²SCAN's do, so it probably exaggerates differences between layers. The slab's free faces can set its gap. The melt's height is fixed by an assumed volume for each oxide, which the added thickness mostly repeats.", "note": "This is one small glass. Its step scatters from glass to glass by 0.6 to 1.2 V, depending on the layer, so only the mean of many is a prediction. A state's shares are as the DFT code divides it among the atoms, and another division would give other shares.", "zero_of_the_shifts": "The blank only adds HfO₂ to HfO₂, which should shift nothing, yet its vacuum step lies 0.41 ± 0.05 V from that of the stack with no layer, for an unknown cause. So the zero of these shifts is unsure by about that much, and those from the blank were mostly more negative than the measured ones.", "threshold_shift_of_all_cells_V": {"mean": -0.661, "standard_error": 0.072, "cells": 127, "mean_from_the_stack_with_no_layer": -0.252}, "r2SCAN": {"vacuum_step_hafnia_less_silica_eV": -0.745, "slab_gap_eV": 3.322, "highest_filled_state_shares": {"Si": 0.0, "O": 0.95, "Hf": 0.05, "Mg": 0.0, "Po": 0.0}, "lowest_empty_state_shares": {"Si": 0.02, "O": 0.46, "Hf": 0.04, "Mg": 0.01, "Po": 0.47}, "threshold_shift_V": -0.604, "largest_force_left_eV_per_angstrom": 0.543, "dopants": {"Mg": {"effective_coordination_number": 4.32, "oxygen_bond_angstrom": 2.044, "share_of_its_oxygens_on_Si": 0.5, "share_of_its_oxygens_on_Hf": 0.54}, "Po": {"effective_coordination_number": 3.72, "oxygen_bond_angstrom": 2.098, "share_of_its_oxygens_on_Si": 0.33, "share_of_its_oxygens_on_Hf": 0.48}}, "Si_O_Si_bridges": 40, "oxygens_on_one_Si": 16, "O_O_bonds": 0}, "structure_from_the_learned_potentials": {"cell_angstrom": [10.5, 10.5, 30.0], "elements": "Si O Si Si Si O O O O Si O O Si O O O O O Si O O Si O O Si Si O Si O Si O O O O Si O O Si O Si O O O Si Si O Si Si Si O Si O O O Si O O O O O O O O Si O O O O O Si O O O Hf Hf Hf Hf Hf Hf O Hf O Hf O O O O O Hf Hf O O O O Hf O O O Hf O O O O O Hf O O O O Hf Hf Hf Hf O O O O O O O O Hf O Hf O O O Hf O O O O Hf O O O O Hf O Hf O O Hf O Mg Po Po O O Po O O O O O O Mg Mg O O O O Po O O O Po Po Mg O Mg O Mg O", "tags": "111101100011101111100011001001100010010001111001001111000110010000110111121221211111212122211222211112121211212212112211112112211122112222221222111111111111111111111111111111", "positions_angstrom": [[1.051, 9.595, 13.193], [2.573, 9.247, 12.674], [8.761, 9.257, 11.79], [2.605, 7.842, 9.483], [8.864, 7.868, 6.407], [2.423, 2.075, 12.261], [1.313, 4.378, 12.113], [5.533, 2.681, 6.744], [7.373, 4.471, 6.104], [2.384, 2.802, 8.96], [2.316, 6.572, 13.275], [9.103, 3.783, 10.348], [5.55, 6.6, 11.145], [10.433, 10.126, 8.635], [3.366, 9.361, 9.59], [8.78, 1.206, 9.842], [8.218, 5.976, 9.764], [3.286, 1.617, 9.653], [7.841, 7.533, 9.464], [9.747, 3.645, 5.456], [7.304, 3.575, 8.549], [9.928, 2.061, 5.836], [4.312, 7.52, 11.638], [8.42, 8.169, 12.904], [4.35, 5.27, 8.864], [6.373, 3.944, 7.255], [1.788, 7.317, 10.775], [0.784, 9.171, 7.623], [3.167, 4.187, 8.745], [6.809, 5.386, 17.313], [8.421, 5.467, 17.131], [6.188, 0.344, 5.726], [8.029, 0.079, 7.571], [1.421, 7.861, 8.309], [1.226, 2.824, 11.606], [2.064, 2.247, 7.497], [4.922, 0.519, 8.078], [6.376, 0.983, 11.906], [10.311, 8.581, 6.486], [8.949, 4.845, 6.237], [3.718, 6.763, 8.944], [2.26, 7.195, 16.301], [6.545, 9.15, 14.834], [8.518, 4.55, 9.076], [4.214, 0.295, 9.531], [1.906, 10.106, 6.94], [2.13, 1.106, 6.363], [8.888, 2.321, 10.983], [5.07, 1.144, 6.578], [5.334, 5.141, 7.596], [3.354, 7.78, 12.918], [7.66, 10.456, 11.977], [10.338, 9.669, 12.101], [6.342, 7.592, 10.075], [7.746, 10.481, 5.965], [3.649, 1.097, 5.78], [9.071, 6.394, 5.732], [5.18, 5.221, 10.285], [5.401, 0.467, 10.684], [9.815, 1.931, 7.465], [0.899, 1.515, 5.365], [0.746, 8.503, 14.374], [9.45, 4.824, 7.794], [9.256, 0.728, 8.404], [8.181, 7.773, 7.892], [7.981, 8.925, 5.526], [9.571, 3.528, 15.976], [7.368, 2.411, 11.679], [8.751, 1.072, 5.248], [0.827, 7.353, 15.584], [8.725, 8.593, 10.309], [1.146, 2.948, 9.962], [7.869, 6.894, 15.005], [6.931, 9.093, 24.323], [6.886, 5.216, 20.595], [8.681, 6.509, 23.224], [5.179, 1.257, 23.221], [3.525, 10.291, 20.627], [5.179, 6.507, 23.225], [8.495, 0.771, 15.016], [5.179, 2.39, 19.144], [8.72, 5.979, 20.983], [0.108, 5.25, 20.524], [5.156, 6.182, 21.085], [1.678, 10.388, 24.692], [8.643, 0.866, 21.154], [10.434, 5.1, 22.744], [0.086, 0.667, 19.176], [10.43, 9.096, 24.323], [1.679, 6.507, 23.228], [10.427, 10.35, 22.739], [1.625, 6.453, 21.141], [1.734, 0.912, 21.215], [3.428, 10.345, 22.737], [10.43, 3.844, 24.325], [6.931, 2.37, 22.933], [1.678, 2.694, 24.749], [4.044, 4.015, 19.338], [8.835, 5.17, 14.938], [8.241, 9.105, 19.958], [10.338, 7.819, 16.782], [8.681, 7.945, 24.751], [6.432, 0.756, 18.688], [5.179, 10.386, 24.694], [6.899, 10.426, 20.526], [10.431, 7.626, 22.933], [2.246, 9.534, 17.431], [3.311, 1.144, 19.102], [8.678, 10.386, 24.698], [1.678, 7.857, 18.472], [8.681, 1.258, 23.223], [3.43, 9.094, 24.322], [10.097, 9.935, 20.546], [1.68, 7.947, 24.752], [10.483, 8.22, 19.497], [4.207, 2.45, 17.096], [6.932, 10.344, 22.738], [3.429, 7.62, 22.936], [3.339, 6.673, 18.975], [2.338, 8.932, 20.054], [5.748, 6.003, 16.25], [1.172, 2.231, 19.802], [10.429, 2.378, 22.93], [2.502, 0.954, 17.056], [1.723, 3.945, 20.806], [6.931, 7.62, 22.934], [8.677, 5.136, 24.695], [3.284, 5.369, 20.553], [6.667, 3.415, 20.054], [5.251, 9.165, 20.331], [5.18, 2.694, 24.748], [3.426, 5.093, 22.742], [0.239, 4.148, 17.509], [5.18, 1.263, 21.02], [6.927, 5.094, 22.74], [3.429, 2.371, 22.934], [5.178, 5.135, 24.698], [3.428, 3.842, 24.325], [8.681, 2.695, 24.751], [1.677, 1.259, 23.22], [4.948, 8.702, 17.349], [5.18, 7.945, 24.748], [6.93, 3.842, 24.323], [1.68, 5.137, 24.704], [5.077, 7.622, 19.086], [6.173, 10.135, 16.731], [0.54, 6.188, 12.316], [7.171, 3.982, 14.378], [9.155, 4.893, 12.993], [3.638, 4.59, 16.773], [4.346, 3.886, 14.887], [1.243, 0.491, 13.905], [1.749, 4.44, 16.128], [4.221, 7.927, 14.26], [10.079, 3.572, 19.41], [6.528, 6.143, 18.771], [3.466, 8.758, 15.94], [3.357, 0.918, 13.513], [5.447, 1.331, 13.182], [0.158, 6.106, 14.751], [6.35, 3.75, 17.289], [10.194, 2.154, 11.928], [10.178, 1.826, 14.707], [1.68, 2.817, 18.004], [6.28, 6.074, 12.476], [3.636, 0.324, 15.483], [5.92, 2.695, 15.349], [8.566, 8.832, 14.97], [7.327, 4.436, 12.43], [0.668, 1.246, 16.317], [5.953, 7.008, 14.482], [7.845, 9.069, 17.123], [8.962, 8.004, 18.318], [0.672, 5.804, 18.598]]}, "structure_after_r2SCAN": {"cell_angstrom": [10.5, 10.5, 30.0], "elements": "Si O Si Si Si O O O O Si O O Si O O O O O Si O O Si O O Si Si O Si O Si O O O O Si O O Si O Si O O O Si Si O Si Si Si O Si O O O Si O O O O O O O O Si O O O O O Si O O O Hf Hf Hf Hf Hf Hf O Hf O Hf O O O O O Hf Hf O O O O Hf O O O Hf O O O O O Hf O O O O Hf Hf Hf Hf O O O O O O O O Hf O Hf O O O Hf O O O O Hf O O O O Hf O Hf O O Hf O Mg Po Po O O Po O O O O O O Mg Mg O O O O Po O O O Po Po Mg O Mg O Mg O", "tags": "111101100011101111100011001001100010010001111001001111000110010000110111121221211111212122211222211112121211212212112211112112211122112222221222111111111111111111111111111111", "positions_angstrom": [[0.993, 9.489, 13.227], [2.517, 9.182, 12.701], [8.77, 9.22, 11.794], [2.589, 7.831, 9.496], [8.864, 7.868, 6.407], [2.287, 1.767, 12.306], [1.302, 4.164, 12.24], [5.533, 2.681, 6.744], [7.373, 4.471, 6.104], [2.384, 2.802, 8.96], [2.314, 6.441, 13.186], [9.108, 3.746, 10.334], [5.539, 6.605, 11.122], [10.433, 10.126, 8.635], [3.342, 9.364, 9.586], [8.737, 1.187, 9.829], [8.23, 5.959, 9.773], [3.303, 1.63, 9.656], [7.862, 7.519, 9.464], [9.747, 3.645, 5.456], [7.304, 3.575, 8.549], [9.928, 2.061, 5.836], [4.288, 7.521, 11.587], [8.464, 8.121, 12.896], [4.35, 5.27, 8.864], [6.373, 3.944, 7.255], [1.764, 7.303, 10.778], [0.784, 9.171, 7.623], [3.167, 4.187, 8.745], [6.611, 5.249, 17.244], [8.184, 5.598, 17.138], [6.188, 0.344, 5.726], [8.029, 0.079, 7.571], [1.421, 7.861, 8.309], [1.196, 2.655, 11.623], [2.064, 2.247, 7.497], [4.922, 0.519, 8.078], [6.354, 0.91, 11.892], [10.311, 8.581, 6.486], [8.949, 4.845, 6.237], [3.718, 6.763, 8.944], [2.179, 6.91, 16.187], [6.466, 9.033, 14.812], [8.523, 4.538, 9.075], [4.198, 0.282, 9.52], [1.906, 10.106, 6.94], [2.13, 1.106, 6.363], [8.841, 2.29, 10.973], [5.07, 1.144, 6.578], [5.334, 5.141, 7.596], [3.298, 7.698, 12.861], [7.643, 10.397, 11.957], [10.326, 9.695, 12.115], [6.357, 7.584, 10.068], [7.746, 10.481, 5.965], [3.649, 1.097, 5.78], [9.071, 6.394, 5.732], [5.184, 5.212, 10.278], [5.386, 0.422, 10.668], [9.815, 1.931, 7.465], [0.899, 1.515, 5.365], [0.638, 8.257, 14.252], [9.45, 4.824, 7.794], [9.256, 0.728, 8.404], [8.181, 7.773, 7.892], [7.981, 8.925, 5.526], [9.414, 3.424, 15.946], [7.32, 2.36, 11.66], [8.751, 1.072, 5.248], [0.778, 7.085, 15.436], [8.758, 8.564, 10.31], [1.158, 2.901, 9.991], [7.789, 6.764, 14.886], [6.667, 8.534, 24.315], [6.613, 4.738, 20.572], [8.417, 5.95, 23.216], [4.914, 0.698, 23.213], [3.284, 9.721, 20.636], [4.914, 5.947, 23.217], [8.573, 0.644, 14.898], [4.966, 1.851, 19.302], [8.467, 5.433, 20.937], [-0.149, 4.717, 20.47], [4.875, 5.679, 21.101], [1.413, 9.829, 24.684], [8.415, 0.319, 21.128], [10.17, 4.541, 22.737], [-0.127, 0.218, 19.124], [10.166, 8.536, 24.316], [1.414, 5.948, 23.22], [10.162, 9.79, 22.732], [1.344, 5.948, 21.104], [1.46, 0.313, 21.193], [3.163, 9.786, 22.729], [10.166, 3.284, 24.318], [6.666, 1.811, 22.926], [1.413, 2.135, 24.741], [3.928, 3.566, 19.406], [8.749, 5.05, 14.903], [8.012, 8.552, 19.94], [10.236, 7.449, 16.611], [8.416, 7.385, 24.743], [6.26, 0.293, 18.772], [4.914, 9.826, 24.686], [6.697, 9.831, 20.568], [10.166, 7.067, 22.926], [1.996, 9.225, 17.321], [3.129, 0.58, 19.118], [8.413, 9.827, 24.69], [1.455, 7.411, 18.328], [8.416, 0.699, 23.215], [3.166, 8.534, 24.314], [9.879, 9.445, 20.464], [1.415, 7.388, 24.744], [10.251, 7.79, 19.308], [4.251, 2.014, 17.23], [6.667, 9.784, 22.73], [3.164, 7.06, 22.928], [3.104, 6.142, 18.855], [2.146, 8.39, 19.923], [5.531, 5.862, 16.203], [1.005, 1.726, 19.835], [10.165, 1.818, 22.923], [2.409, 0.632, 17.078], [1.494, 3.441, 20.833], [6.666, 7.061, 22.926], [8.412, 4.576, 24.687], [3.03, 4.908, 20.554], [6.484, 2.921, 20.056], [5.003, 8.635, 20.344], [4.915, 2.134, 24.74], [3.161, 4.534, 22.734], [0.271, 3.557, 17.456], [4.918, 0.717, 21.06], [6.663, 4.535, 22.732], [3.164, 1.811, 22.926], [4.913, 4.576, 24.69], [3.164, 3.283, 24.317], [8.417, 2.135, 24.743], [1.412, 0.7, 23.212], [4.807, 8.433, 17.356], [4.916, 7.386, 24.74], [6.665, 3.282, 24.315], [1.415, 4.578, 24.696], [4.804, 7.197, 19.013], [6.052, 9.862, 16.806], [0.528, 5.982, 12.323], [7.071, 3.888, 14.306], [9.064, 4.778, 12.949], [3.637, 4.139, 16.922], [4.276, 3.462, 14.979], [1.165, 0.274, 14.168], [1.784, 4.067, 16.188], [4.151, 7.83, 14.211], [9.946, 3.037, 19.316], [6.191, 5.72, 18.776], [3.37, 8.494, 15.923], [3.367, 0.713, 13.563], [5.439, 1.215, 13.186], [0.167, 5.828, 14.567], [6.381, 3.6, 17.1], [10.135, 2.056, 11.914], [10.174, 1.761, 14.648], [1.814, 2.456, 18.199], [6.228, 6.063, 12.469], [3.574, 0.056, 15.514], [5.983, 2.49, 15.329], [8.465, 8.701, 14.974], [7.224, 4.392, 12.389], [0.579, 1.513, 16.432], [5.856, 6.899, 14.455], [7.746, 8.797, 17.117], [8.749, 7.394, 18.124], [0.469, 5.292, 18.537]]}, "run_times": ["melt and quench of 2 cells with the learned potential PET-MAD, 64 runs (174 atoms): 2,159 to 5,844 s each on 4 vCPUs (AMD EPYC, Intel Xeon).", "r²SCAN relaxation, 128 runs (174 atoms): 508 to 2,954 s each on 16 vCPUs (AMD EPYC, Intel Xeon).", "HSE06 single point, 4 runs (174 atoms): 959 to 1,443 s each on 16 vCPUs (AMD EPYC)."]}